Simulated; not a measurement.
{"property": "charge levels of a point defect", "host": "silicon", "formula": "Si", "space_group": "Fd-3m", "defect": "Bi on a site of Si", "symbol": "Bi_Si", "method": "The defects' values and the gaps are calculated by DFT, and not measured. The main ones are the hybrid HSE06's, with r²SCAN's beside them where those were obtained. The program is the DFT code, a plane-wave PAW code, at 420 eV, with one mean-value k-point in each supercell. In every functional the cell is held at r²SCAN's lattice, and the host's sites and the distances between them are r²SCAN's. At each charge r²SCAN relaxed many starts in the small cell (sites, bonds made or broken, spins and random moves), and the best of those in the main cell. HSE06 then relaxed the best few at the charges that might be stable, with further starts where a carrier might settle on one atom. In the main cell the lowest states' energies add r²SCAN's change from that k-point to a 2×2×2 mesh. Charged cells have Kumagai and Oba's correction (Phys. Rev. B 89, 195205), by our own code, with the static permittivity. Band edges are the perfect crystal's in the same functional, a hybrid's from a coarse mesh plus r²SCAN's change to a fine one, and they aren't shifted to the measured gap. As a check of the size, r²SCAN's lowest structures were relaxed again in the large cell. There is no spin–orbit coupling, dispersion term or vibrational energy. Each run's spin is collinear and fixed. Open shells with no net spin were tried only on dangling bonds in a covalent crystal, or where some moments had turned over by themselves. Holes on separate anions were mostly tried only with parallel spins, so their net spin is undecided.", "known_error": "Against 60 measured levels of pairs, most of them in Si and none a deep one in an oxide, this method's HSE06 missed by 0.09 eV on average and by at most 0.42, so close levels or spins may be in the wrong order, and 14 of the 60 came out metastable or at or beyond a band's edge. Against 18 measured binding energies HSE06 missed by 0.21 eV on average and by at most 0.74, nearly always binding too strongly. Other functionals' values weren't checked against measurements. Levels in wide-gap oxides and nitrides are probably less sure, since they move with the share of exact exchange. The large cell moved about 95% of r²SCAN's levels and bindings by 0.09 eV or less, though it tends to move a layered host's further. Searching 61 defects again, with three times the random moves, found a lower state in HSE06 for 5 of them, by 0.2 to 0.5 eV, and at 7 of 183 stable charges.", "definitions": "Each charge has the lowest sites, shape and spin that were found for it, so a level may join states on unlike sites. Levels are thermodynamic. Stable charges, structures and unlabelled values are HSE06's. A level at or just beyond an edge is of a localised state, and may lie inside the real gap, above all where HSE06's is too narrow. Another functional's values are for the same charges, from its own valence band, and may lie outside its own gap. They're left out where no such state was obtained in it, or its lowest isn't counted. A state isn't counted if a carrier has over 30% of its weight spread on the far half of the atoms, so shallow, hydrogen-like levels are missing, and such a donor or acceptor shows as charged across the gap. Nor is one in which the host breaks down at an extreme charge, by joining its anions with more holes than the parts bring or by further atoms leaving their sites, though most that have a milder charge's shape do count, as do most pairs with v_O at +2. Such states weren't searched in full. A state's energy is its cell's less the perfect cell's, with its electrons exchanged at the valence band's top and no reservoir for its atoms. Its nearest atoms are in Å from its middle. An atom's moment is the spin in its share of the cell, which can be a neighbour's dangling bond's. A small v is a vacancy.", "notes_with_values_in_HSE06_unless_they_name_another_method": [], "band_gap_eV": {"HSE06": 1.14, "r2SCAN": 0.77}, "stable_charges_in_HSE06": [1, 0], "charge_transition_levels": [{"transition": "(+1/0)", "above_valence_band_eV": {"HSE06": 1.1}, "below_conduction_band_in_HSE06_eV": 0.04}], "states": [{"method": "HSE06, with r²SCAN's change to the finer mesh in its energy", "charge": 1, "stable_for_fermi_levels_eV": [0.0, 1.1], "net_spin_μB": 0, "structure": "One Bi lies on a 4-fold site of Si, with 4 Si at 2.62 Å.", "energy_eV": {"HSE06": -11763.216}, "of_which_Kumagai_Oba_correction_eV": 0.169, "nearest_atoms": ["Bi 0.00 0.00 0.00", "Si 1.51 1.51 1.50", "Si -1.50 1.51 -1.51", "Si 1.51 -1.50 -1.51", "Si -1.51 -1.51 1.51"]}, {"method": "HSE06, with r²SCAN's change to the finer mesh in its energy", "charge": 0, "stable_for_fermi_levels_eV": [1.1, 1.14], "net_spin_μB": 1, "structure": "One Bi lies on a 4-fold site of Si, with 4 Si at 2.63 Å. No atom near it has a moment of 0.1 μB.", "energy_eV": {"HSE06": -11762.112}, "of_which_Kumagai_Oba_correction_eV": 0, "nearest_atoms": ["Bi 0.00 0.00 0.00", "Si 1.51 -1.53 -1.51", "Si 1.51 1.51 1.53", "Si -1.52 -1.52 1.52", "Si -1.53 1.51 -1.51"]}], "search": {"charges_tried": [-3, -2, -1, 0, 1, 2, 3], "r2SCAN_relaxations_in_the_small_cell": 280, "r2SCAN_relaxations_in_the_main_cell": 7, "HSE06_relaxations": 3}, "host_crystal": {"lattice": "relaxed in r²SCAN", "primitive_cell_Å": ["0.0000 2.7221 -2.7221", "-2.7221 -2.7221 0.0000", "0.0000 2.7221 2.7221"], "atoms_Å": ["Si -2.0415 0.6805 -2.0416", "Si -0.6805 2.0416 2.0416"], "static_permittivity_in_r2SCAN_xx_yy_zz": [11.7, 11.7, 11.7], "supercells": {"small": {"atoms": 64, "nearest_image_Å": 10.9}, "main": {"atoms": 216, "nearest_image_Å": 16.3, "matrix": [[-3, -6, -3], [-3, 0, 3], [-3, 0, -3]], "k_point": [0.23, -0.23, -0.25]}, "large": {"atoms": 512, "nearest_image_Å": 21.8}}}, "run_times": ["search of many r²SCAN relaxations, four at a time, in the small cell, 7 runs (64 atoms): 212 to 745 s each on 16 vCPUs (AMD EPYC).", "r²SCAN relaxation, in the main cell, 8 runs: 70 to 199 s each on 8 vCPUs (AMD EPYC).", "HSE06 band edges, in the primitive cell (2 atoms): 7 s on 32 vCPUs (AMD EPYC).", "r²SCAN band edges, in the primitive cell, 2 runs (2 atoms): 6 to 14 s each on 32 vCPUs (AMD EPYC).", "HSE06 relaxation, in the main cell, 4 runs: 7 to 16 s each on one H100.", "r²SCAN single point, in the main cell on 2×2×2 k-points, 7 runs: 87 to 275 s each on 16 vCPUs (AMD EPYC).", "r²SCAN single point, in the main cell, 3 runs: 63 to 107 s each on 8 vCPUs (AMD EPYC).", "r²SCAN relaxation, in the large cell: 113 s on 32 vCPUs (AMD EPYC).", "r²SCAN relaxation, in the large cell, 3 runs: 8 to 15 s each on one H100."]}